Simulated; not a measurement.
{"formula": "MgSiO3", "space_group": "R-3", "property": "the elastic constants, and the bulk, shear and Young's moduli", "method": {"name": "small strains, starting from the crystal as relaxed in rev-vdW-DF2", "program": "VASP 6.6.1", "run_in": "rev-vdW-DF2", "as_run": ["VASP strained the relaxed crystal, in rev-vdW-DF2."], "in_general": "The cell is strained slightly along each independent direction, its atoms are relaxed, and the elastic constants are read from the stresses, in the ground state's own method and magnetic order. The moduli are Hill's means for a dense polycrystal at 0 K. They say how a perfect crystal gives at first, and nothing of when it yields or breaks. Our DFT code, VASP or ABINIT gives the forces and stresses, and our own scripts fit the constants to them. Outside our DFT code they also relax the atoms, and they correct VASP's stress for its cutoff."}, "notes": ["VASP strained the relaxed crystal, in rev-vdW-DF2."], "structure": {"cell": {"a": 4.766, "c": 13.628}, "sites": [["Mg", "6c", 0, 0, 0.1398], ["Si", "6c", 0, 0, 0.3425], ["O", "18f", 0.0117, 0.3808, 0.9261]], "relaxed_in": "rev-vdW-DF2", "starting_structure": "a calculated one from the Materials Project"}, "values": {"bulk_modulus_in_GPa": 196, "shear_modulus_in_GPa": 124, "Young's_modulus_in_GPa": 307}, "notes_on_the_results": {"notes": ["Elastic constants in GPa (atoms relaxed under strains of about 1%, x along a and y in the plane of a and b): C₁₁ = 430, C₁₂ = 142, C₁₃ = 75.2, C₃₃ = 346, C₄₄ = 100, C₁₄ = 16.4, C₁₅ = 25.8.", "A polycrystal, by Hill's mean: bulk modulus 196 GPa, shear modulus 124 GPa, Young's modulus 307 GPa, Poisson's ratio 0.24."]}, "run_times": {"this_calculation": ["The learned potential PET-OMat, finite-difference Hessian to precondition DFT's relaxation, 4 runs (10 atoms): 9 to 11 s each on 4 vCPUs (Intel Xeon), summing to 38 s.", "VASP, rev-vdW-DF2 relaxation in a fixed cell for the elastic constants, 4 runs (10 atoms, 6×6×6 k-mesh): from 2.1 min (2 steps) to 3.3 min (3 steps) on 16 vCPUs, summing to 11 min.", "Together these used 2.9 vCPU-hours."]}}